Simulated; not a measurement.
{"series": "CH2CCH(CH2)O* + O* → CH2CH(O)CCH* + OH*, on the clean faces of conductors", "what_changes": "the face", "about": "These values are gathered from the members' own records, and the series may have further members that aren't given here. A pair of members is compared in the methods that have both. The methods disagree on it if two put it in opposite orders, each by more than any stated margin, and it's otherwise too close to tell if one is within that margin. Signs are counted likewise. A percentage is null where the mean size is within the margin. Agreement between methods doesn't show that they're right.", "quantities": [{"quantity": "the reaction's energy, in eV", "methods_and_checks": ["Plane-wave PAW DFT. rev-vdW-DF2 made the structures and vibrations, from starts that learned potentials proposed, and r²SCAN+rVV10, optB88-vdW and RPBE are single points on those structures. optB88-vdW is close kin to rev-vdW-DF2, so their agreement shows little, and RPBE has no dispersion, so it binds large fragments too weakly. A star marks what is adsorbed. Each fragment is alone in its cell on a clean face, where a film that grows is crowded and rough. Energies are electronic, with no zero-point energy unless they say so. Against 9 binding energies of H, O and small molecules on Ru, Rh and Ir, derived from measurements, the mean absolute error was 0.33 eV (29% of the mean size) in rev-vdW-DF2, 0.49 (43%) in r²SCAN+rVV10, 0.33 (29%) in optB88-vdW and 0.29 (25%) in RPBE. In rev-vdW-DF2, all of them were too strong. RPBE's error is mostly that of NH₃ and two alkanes, which it binds too weakly or not at all. In rev-vdW-DF2, 7 differences between them of over 0.2 eV (0.61 on average) were 25% off, and 100% had the right sign. So rev-vdW-DF2 missed our pass mark (0.2 eV and 25%, with differences under 50% off and 85% right in sign). Trends between faces are barely tested. No measured case had a halogen, a precursor or a large ligand, or was on Mo or a compound."], "members": [{"member": "Ir(100)", "rev-vdW-DF2": -0.36, "r²SCAN+rVV10": -0.54, "optB88-vdW": -0.29, "RPBE": -0.25}, {"member": "Rh(100)", "rev-vdW-DF2": -0.4, "r²SCAN+rVV10": -0.39, "optB88-vdW": -0.39, "RPBE": -0.47}], "agreement": {"margin": 0.05, "all methods but RPBE": {"on_each_member's_sign": {"agree": 2, "disagree": 0}, "on_each_pair's_order": {"agree": 0, "disagree": 1}}, "all methods": {"on_each_member's_sign": {"agree": 2, "disagree": 0}, "on_each_pair's_order": {"agree": 0, "disagree": 1}}, "r²SCAN+rVV10 against rev-vdW-DF2": {"on_each_member's_sign": {"agree": 2, "disagree": 0}, "on_each_pair's_order": {"agree": 0, "disagree": 0, "too_close_to_tell": 1}, "mean_difference": -0.085, "mean_absolute_difference_as_percent_of_the_mean_size": 25.0, "mean_absolute_difference_in_changes_between_members_as_percent_of_their_mean_size": null}, "optB88-vdW against rev-vdW-DF2": {"on_each_member's_sign": {"agree": 2, "disagree": 0}, "on_each_pair's_order": {"agree": 0, "disagree": 0, "too_close_to_tell": 1}, "mean_difference": 0.04, "mean_absolute_difference_as_percent_of_the_mean_size": 10.5, "mean_absolute_difference_in_changes_between_members_as_percent_of_their_mean_size": null}, "RPBE against rev-vdW-DF2": {"on_each_member's_sign": {"agree": 2, "disagree": 0}, "on_each_pair's_order": {"agree": 0, "disagree": 0, "too_close_to_tell": 1}, "mean_difference": 0.02, "mean_absolute_difference_as_percent_of_the_mean_size": 23.7, "mean_absolute_difference_in_changes_between_members_as_percent_of_their_mean_size": null}}}, {"quantity": "the barrier, as the rise from the reactants to the highest of them, the top and the products, in eV", "methods_and_checks": ["Plane-wave PAW DFT. rev-vdW-DF2 made the structures and vibrations, from starts that learned potentials proposed, and r²SCAN+rVV10, optB88-vdW and RPBE are single points on those structures. optB88-vdW is close kin to rev-vdW-DF2, so their agreement shows little, and RPBE has no dispersion, so it binds large fragments too weakly. A star marks what is adsorbed. Each fragment is alone in its cell on a clean face, where a film that grows is crowded and rough. Energies are electronic, with no zero-point energy unless they say so. Against 15 barriers of small molecules on Ru, Rh, Ir and NiAl, derived from measurements (three are those of functionals that match molecular beams, one of them RPBE), the mean absolute error was 0.41 eV (46% of the mean size) in rev-vdW-DF2, 0.50 (55%) in r²SCAN+rVV10, 0.35 (39%) in optB88-vdW and 0.16 (18%) in RPBE. On average rev-vdW-DF2 put the 7 from the gas 0.56 eV (77%) too low, the 5 splittings on the surface 0.29 eV (31%) too low and the 3 recombinations 0.28 eV (22%) too high. In rev-vdW-DF2, 29 differences between them of over 0.2 eV (0.87 on average) were 58% off, and 86% had the right sign. So rev-vdW-DF2 missed our pass mark (0.2 eV and 25%, with differences under 50% off and 85% right in sign). RPBE met it. Trends between faces are barely tested. No measured case had a halogen, a precursor or a large ligand, or was on Mo or a silicide."], "members": [{"member": "Ir(100)", "rev-vdW-DF2": 0.82, "r²SCAN+rVV10": 0.85, "optB88-vdW": 0.87, "RPBE": 0.89}, {"member": "Rh(100)", "rev-vdW-DF2": 1.09, "r²SCAN+rVV10": 1.17, "optB88-vdW": 1.12, "RPBE": 1.09}], "agreement": {"margin": 0.05, "all methods but RPBE": {"on_each_member's_sign": {"agree": 2, "disagree": 0}, "on_each_pair's_order": {"agree": 1, "disagree": 0}}, "all methods": {"on_each_member's_sign": {"agree": 2, "disagree": 0}, "on_each_pair's_order": {"agree": 1, "disagree": 0}}, "r²SCAN+rVV10 against rev-vdW-DF2": {"on_each_member's_sign": {"agree": 2, "disagree": 0}, "on_each_pair's_order": {"agree": 1, "disagree": 0}, "mean_difference": 0.055, "mean_absolute_difference_as_percent_of_the_mean_size": 5.8, "mean_absolute_difference_in_changes_between_members_as_percent_of_their_mean_size": 18.5}, "optB88-vdW against rev-vdW-DF2": {"on_each_member's_sign": {"agree": 2, "disagree": 0}, "on_each_pair's_order": {"agree": 1, "disagree": 0}, "mean_difference": 0.04, "mean_absolute_difference_as_percent_of_the_mean_size": 4.2, "mean_absolute_difference_in_changes_between_members_as_percent_of_their_mean_size": 7.4}, "RPBE against rev-vdW-DF2": {"on_each_member's_sign": {"agree": 2, "disagree": 0}, "on_each_pair's_order": {"agree": 1, "disagree": 0}, "mean_difference": 0.035, "mean_absolute_difference_as_percent_of_the_mean_size": 3.7, "mean_absolute_difference_in_changes_between_members_as_percent_of_their_mean_size": 25.9}}}]}